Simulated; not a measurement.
{"formula": "BiOF", "space_group": "Pbcm", "property": "refractive index and optical absorption", "method": {"name": "r²SCAN by independent particles, moved to HSE06's gap, without excitons, local fields, phonons or spin–orbit coupling", "program": "dft", "known_error": "In our tests on 54 crystals with direct gaps over 1.2 eV, it missed the refractive index measured below the gap by 3% on average, while Abbe numbers were about a quarter too high, and absorption near the edge was often only half the measured."}, "notes": ["If p, d or f levels of Bi form a band edge, spin–orbit coupling mixes them, which can brighten a weak or forbidden transition, though not one that parity forbids, and can shrink the spread between polarisations.", "The onsets share the error of HSE06's gap. In our tests on 56 compounds of Tl, Pb or Bi, HSE06 without spin–orbit coupling missed the measured gap by 0.5 eV on average, and was usually too wide.", "Coordinates of k are in the reciprocal axes of the conventional cell.", "The remaining notes are on the crystal's structure and ground state.", "With spin–orbit coupling a gap in r²SCAN is usually too narrow, so it needn't be nearer the real one than the gap without."], "caution": "Some of these results are doubtful; see the notes after them.", "values": {"refractive_index_at_long_wavelengths": 2.11, "electronic_permittivity": 4.46, "refractive_index_at_589_nm": 2.17, "refractive_index_at_589_nm_by_polarisation": {"along a": 2.1, "along b": 2.2, "along c": 2.19}, "birefringence_at_long_wavelengths": 0.092, "birefringence_at_589_nm": 0.101, "abbe_number": 29, "onset_of_direct_absorption_at_1_per_μm_eV": 5.06, "onset_above_band_gap_eV": 0.64, "onset_of_direct_absorption_at_10_per_μm_eV": 5.64, "direct_absorption_at_589_nm_per_μm": 0, "efficiency_of_an_ideal_solar_cell_0.5_μm_thick_by_direct_absorption_percent": 0.0}, "measured": ["Measured on BiOF (zavaritskite, P4/nmm): refractive index 2.213 (at 589 nm).", "Measured on BiOF (zavaritskite, P4/nmm): refractive index 2.213 (at 589 nm, in the basal plane)."], "structure": {"cell": {"a": 6.221, "b": 5.353, "c": 5.312}, "sites": [["Bi", "4d", 0.2064, 0.0156, 0.25], ["O", "4c", 0.9963, 0.25, 0], ["F", "4d", 0.3505, 0.4519, 0.25]], "relaxed_in": "r²SCAN", "starting_structure": "a calculated one from the Alexandria database"}, "ground_state": {"method": "r²SCAN", "program": "dft", "energy_above_hull_meV_per_atom": 0, "magnetic_order": "none"}, "notes_on_the_results": {"notes": ["Every transition is moved up by 0.74 eV, which makes the least direct gap 4.41 eV, as in HSE06. That is also its band gap.", "The transition across r²SCAN's least direct gap, at the zone-boundary point k = (0.5, 0, 0), is forbidden or nearly so: its Kane energy 2|p|²/m is under 0.01 eV. The first transition at that point whose mean Kane energy is 1 eV or more lies 1.01 eV higher.", "Direct absorption that is under 1 per μm, but can still matter in a thick piece, begins at the least direct gap of 4.41 eV.", "Some polarisation reaches 1 per μm at 4.66 eV, and at 5.60 eV all of them do, a spread of 0.94 eV. By axis, it is first reached at 4.66 eV along a, 5.57 eV along b and 5.60 eV along c.", "Up to 11 eV, the mean ε₂, smoothed by 0.1 eV, has peaks of 8.9 at 6.1 eV, 7.3 at 7.4 eV, 8.6 at 8.3 eV and 6.1 at 9.5 eV.", "Spin–orbit coupling, which is left out, narrows the least direct gap by 0.46 eV, and may move the onsets by as much.", "The remaining notes are on the crystal's structure and ground state.", "The crystal's relaxation began in space group P2_1/c with 12 atoms in the primitive cell, and ended within 0.03 Å of the higher symmetry of space group Pbcm.", "Without spin–orbit coupling, a wide gap in r²SCAN of an oxide of Bi is typically within about 10% of the measured edge of absorption."]}, "run_times": {"this_property": ["HSE06 single point with band energies (12 atoms, 36 k-points, bands at 5 k-points): 19 s on 16 vCPUs (Intel Xeon).", "r²SCAN single point with independent-particle optics (12 atoms, 96 k-points, 48-point k-mesh for the optics, 94 bands, k·p interpolation between the k-points): 55 s on 4 vCPUs (Intel Xeon).", "r²SCAN single point with independent-particle optics (12 atoms, 96 k-points, 1 k-point for the optics, 22 empty bands): 19 s on 4 vCPUs (Intel Xeon).", "Together these used 10 vCPU-minutes."]}}